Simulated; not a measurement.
{"material": "amorphous Si₃N₄ on SiGe", "family": "amorphous insulators on silicon, germanium and other cubic channels", "design": {"channel": "SiGe", "host": "Si", "guest": null, "share": 0.3, "nitrogen": 1}, "what": "one periodic stack of amorphous Si₃N₄ and SiGe(001), with two interfaces", "formula": "Ge44N104Si114", "method": "A stack is periodic, with two abrupt interfaces on SiGe(001), and has no native oxide, interlayer, hydrogen or fixed charge. The insulator has just enough extra anions to take the electrons of the faces' cut bonds. The channel is an unstrained, ordered cell of eight atoms, and not a random alloy. The insulator was melted and quenched between the faces by the learned potential PET-MAD, with every mass set to 25 u, under restraints that keep the channel whole, its back bonds free of anions, the anions apart and the film unpolarised. Then r²SCAN relaxed it for up to about eight steps at one k-point, with the channel's inner planes held, and lined up the two sides by the potentials at their atoms. The insulator's edges are medians over 4 cells of the glass alone, which PET-MAD quenched and r²SCAN relaxed. They are from PBE0 with 1/ε∞ of exact exchange, in one snapshot of PET-MAD's zero-point and 300 K vibrations. The channel's edges are HSE06's at r²SCAN's lattice, with the valence edge raised as spin–orbit coupling raises r²SCAN's. The code is our DFT code, but for the channel's lattice and spin–orbit shift and the glass's ε∞, which are VASP's.", "check_against_measurements": {"summary": "This method failed its check, against internal photoemission from one group on 12 channels and photoemission from seven groups on silicon. Between channels, a change in the insulator's conduction edge over the channel's valence edge was 0.68 eV off (root mean square), where 0.5 was allowed and predicting no change gives 0.70. A change of insulator was 0.69 eV off for electrons, against 0.64, and 0.87 for holes, against 0.92. Without silica, both were about twice as far off as predicting no change. Against internal photoemission, the conduction edges of insulators other than silica lay 0.5 eV too low on silicon, on average, and 0.5 eV too high on germanium. Barriers for holes were 0.7 eV too high on average, and Al₂O₃'s and HfO₂'s on silicon 0.9 to 2.3 eV too high. Nine of the alloy channels weren't compared, SiGe among them. The channel's gap, which the barrier for electrons subtracts, is unchecked, as are the density, the permittivity and the bonds.", "properties": {}}, "caveats": ["The potential feels no long-range field, and it sets where the ions near the interface end up, and so the interface's dipole. Melting eight pairs again in r²SCAN moved their mean barriers by up to 0.7 eV, and the standard errors leave that out.", "A stack has a gap if r²SCAN gives it over 0.3 eV at its one k-point. The others are averaged in, and the mean is unsound if they are the majority.", "By our own rule, a cell is partly crystallised if its cations' strongest Bragg peak is over half a perfect crystal's. Glassy ones have 0.15 to 0.4 of it, and some lie between.", "The hybrid's gaps of these glasses can miss those of real films by about 2 eV either way. Silica's is 9.9 eV against a measured 8.9 (Afanas'ev and Stesmans, 2000)."], "this_stack": {"electron_barrier_ev": null, "hole_barrier_ev": null, "r2scan_gap_at_one_k_point_ev": 0.028}, "mean_of_all_stacks": {"electron_barrier_ev": null, "hole_barrier_ev": null, "percent_with_a_gap": 20.0}, "partly_crystallised": false, "strongest_bragg_peak_of_the_cations": 0.197, "mean_atom_of_the_channel_faces": {"bonds_to_insulator_anions": 1.75, "bonds_to_insulator_cations": 0.188, "bonds_along_the_face": 0.125, "share_with_under_four_bonds": 0.188}, "largest_force_left_ev_angstrom": 0.033, "quench_ps": 13.8, "structure_from_learned_potential": {"lattice_angstrom": [[11.106, 0.0, 0.0], [0.0, 11.106, 0.0], [0.0, 0.0, 32.627]], "sites_fractional": [["Si", 0.0258, 0.0221, 0.4399], ["Ge", 0.2132, 0.2462, 0.4304], ["Si", 0.9658, 0.4829, 0.4316], ["Ge", 0.3207, 0.7859, 0.4243], ["Si", 0.4631, 0.9593, 0.4254], ["Ge", 0.7781, 0.2447, 0.4168], ["Si", 0.5618, 0.4858, 0.4497], ["Ge", 0.7015, 0.7438, 0.4308], ["Si", 0.1129, 0.3889, 0.386], ["Ge", 0.3729, 0.13, 0.3891], ["Si", 0.1303, 0.876, 0.3932], ["Ge", 0.4017, 0.6118, 0.3851], ["Si", 0.619, 0.3779, 0.3855], ["Ge", 0.9053, 0.1094, 0.3807], ["Si", 0.6082, 0.874, 0.3802], ["Ge", 0.8668, 0.6312, 0.3883], ["Si", 0.0076, 0.2542, 0.3402], ["Ge", 0.2438, 0.0012, 0.3442], ["Si", 0.0044, 0.7534, 0.3459], ["Ge", 0.2498, 0.5068, 0.343], ["Si", 0.5001, 0.2502, 0.3429], ["Ge", 0.7497, 0.9991, 0.3419], ["Si", 0.4988, 0.7452, 0.338], ["Ge", 0.7448, 0.5035, 0.3422], ["Si", 0.1223, 0.125, 0.2978], ["Ge", 0.3778, 0.375, 0.2978], ["Si", 0.1223, 0.625, 0.2978], ["Ge", 0.3778, 0.875, 0.2978], ["Si", 0.6223, 0.125, 0.2978], ["Ge", 0.8778, 0.375, 0.2978], ["Si", 0.6223, 0.625, 0.2978], ["Ge", 0.8778, 0.875, 0.2978], ["Si", 0.0027, 0.0, 0.2553], ["Ge", 0.2472, 0.25, 0.2553], ["Si", 0.0027, 0.5, 0.2553], ["Ge", 0.2472, 0.75, 0.2553], ["Si", 0.5027, 0.0, 0.2553], ["Ge", 0.7472, 0.25, 0.2553], ["Si", 0.5027, 0.5, 0.2553], ["Ge", 0.7472, 0.75, 0.2553], ["Si", 0.1223, 0.375, 0.2127], ["Ge", 0.3778, 0.125, 0.2127], ["Si", 0.1223, 0.875, 0.2127], ["Ge", 0.3778, 0.625, 0.2127], ["Si", 0.6223, 0.375, 0.2127], ["Ge", 0.8778, 0.125, 0.2127], ["Si", 0.6223, 0.875, 0.2127], ["Ge", 0.8778, 0.625, 0.2127], ["Si", 0.0027, 0.25, 0.1702], ["Ge", 0.2472, 0.0, 0.1702], ["Si", 0.0027, 0.75, 0.1702], ["Ge", 0.2472, 0.5, 0.1702], ["Si", 0.5027, 0.25, 0.1702], ["Ge", 0.7472, 0.0, 0.1702], ["Si", 0.5027, 0.75, 0.1702], ["Ge", 0.7472, 0.5, 0.1702], ["Si", 0.1223, 0.125, 0.1276], ["Ge", 0.3778, 0.375, 0.1276], ["Si", 0.1223, 0.625, 0.1276], ["Ge", 0.3778, 0.875, 0.1276], ["Si", 0.6223, 0.125, 0.1276], ["Ge", 0.8778, 0.375, 0.1276], ["Si", 0.6223, 0.625, 0.1276], ["Ge", 0.8778, 0.875, 0.1276], ["Si", 0.0062, 0.0015, 0.0836], ["Ge", 0.2491, 0.2498, 0.0834], ["Si", 0.0011, 0.5052, 0.0879], ["Ge", 0.2457, 0.7528, 0.084], ["Si", 0.4953, 0.0135, 0.0886], ["Ge", 0.7432, 0.249, 0.0854], ["Si", 0.5038, 0.4984, 0.0818], ["Ge", 0.7426, 0.7525, 0.0878], ["Si", 0.1246, 0.3882, 0.0462], ["Ge", 0.3877, 0.132, 0.0405], ["Si", 0.1275, 0.8815, 0.039], ["Ge", 0.3822, 0.635, 0.0403], ["Si", 0.6174, 0.3594, 0.0392], ["Ge", 0.8866, 0.1396, 0.0427], ["Si", 0.6198, 0.8913, 0.051], ["Ge", 0.8701, 0.6253, 0.0484], ["Si", 0.0002, 0.2815, 0.0024], ["Ge", 0.3129, 0.9607, 0.0007], ["Si", 0.99, 0.7446, 0.0056], ["Ge", 0.2185, 0.5368, 0.0012], ["Si", 0.4921, 0.2565, 0.9873], ["Ge", 0.7451, 0.0095, 0.0077], ["Si", 0.5039, 0.7846, 0.0052], ["Ge", 0.7765, 0.469, 0.0063], ["N", 0.2932, 0.0614, 0.9539], ["N", 0.0167, 0.8871, 0.592], ["N", 0.3449, 0.7355, 0.4792], ["N", 0.0208, 0.8151, 0.6772], ["N", 0.7066, 0.8902, 0.758], ["Si", 0.4513, 0.0905, 0.506], ["N", 0.7545, 0.3117, 0.8264], ["Si", 0.987, 0.1348, 0.6491], ["N", 0.6176, 0.0698, 0.7944], ["N", 0.8133, 0.1635, 0.7536], ["Si", 0.3604, 0.086, 0.5738], ["N", 0.558, 0.4326, 0.5795], ["N", 0.064, 0.0144, 0.9248], ["N", 0.6858, 0.2432, 0.5401], ["N", 0.5012, 0.9759, 0.4766], ["N", 0.4117, 0.6618, 0.6904], ["N", 0.7217, 0.1497, 0.4612], ["N", 0.0756, 0.0282, 0.7498], ["N", 0.5032, 0.8168, 0.6133], ["Si", 0.3871, 0.3494, 0.5], ["Si", 0.0132, 0.955, 0.7936], ["Si", 0.3715, 0.2273, 0.7182], ["N", 0.9957, 0.5334, 0.9103], ["Si", 0.6497, 0.7658, 0.6366], ["N", 0.3785, 0.222, 0.7743], ["N", 0.4785, 0.8783, 0.7265], ["Si", 0.9289, 0.8791, 0.6369], ["Si", 0.7422, 0.8117, 0.9505], ["N", 0.0844, 0.6753, 0.8373], ["Si", 0.7604, 0.0354, 0.7713], ["N", 0.0621, 0.5492, 0.7609], ["Si", 0.0845, 0.8864, 0.7224], ["Si", 0.1763, 0.1537, 0.5082], ["Si", 0.7409, 0.0042, 0.6431], ["N", 0.6655, 0.3992, 0.4762], ["Si", 0.8656, 0.2517, 0.713], ["Si", 0.631, 0.8581, 0.7144], ["N", 0.6323, 0.9716, 0.6789], ["N", 0.7319, 0.091, 0.8795], ["N", 0.6354, 0.542, 0.857], ["Si", 0.7543, 0.2958, 0.7745], ["Si", 0.6333, 0.4866, 0.6242], ["N", 0.9642, 0.6449, 0.5655], ["Si", 0.7573, 0.448, 0.8523], ["Si", 0.9898, 0.5536, 0.857], ["N", 0.5878, 0.6383, 0.4569], ["Si", 0.0474, 0.2759, 0.5818], ["N", 0.3657, 0.9814, 0.6591], ["N", 0.1376, 0.8139, 0.5242], ["Si", 0.6554, 0.1048, 0.5616], ["N", 0.0445, 0.3887, 0.5437], ["N", 0.3954, 0.3909, 0.8848], ["Si", 0.7883, 0.0117, 0.4805], ["N", 0.8431, 0.5839, 0.8439], ["N", 0.6091, 0.3095, 0.7571], ["N", 0.0852, 0.6393, 0.9861], ["N", 0.2975, 0.8323, 0.8603], ["N", 0.9347, 0.9971, 0.4779], ["N", 0.1403, 0.3311, 0.6177], ["N", 0.9341, 0.5437, 0.4798], ["Si", 0.3547, 0.8644, 0.6222], ["N", 0.9668, 0.1784, 0.8633], ["Si", 0.7222, 0.6839, 0.858], ["Si", 0.1802, 0.4249, 0.5221], ["Si", 0.0065, 0.0308, 0.8762], ["N", 0.0167, 0.4135, 0.8333], ["N", 0.4373, 0.4831, 0.4815], ["N", 0.4877, 0.1283, 0.7172], ["N", 0.2419, 0.5344, 0.944], ["Si", 0.5553, 0.6133, 0.7008], ["Si", 0.0851, 0.285, 0.8592], ["N", 0.565, 0.77, 0.5264], ["N", 0.9288, 0.2218, 0.6108], ["N", 0.4218, 0.6279, 0.5512], ["Si", 0.6322, 0.0499, 0.9189], ["N", 0.4916, 0.5672, 0.9222], ["N", 0.0313, 0.8157, 0.7682], ["N", 0.1746, 0.5639, 0.5085], ["Si", 0.2183, 0.7031, 0.5058], ["N", 0.2173, 0.2827, 0.8316], ["N", 0.3508, 0.4809, 0.6214], ["N", 0.7494, 0.3917, 0.6111], ["Si", 0.1556, 0.132, 0.9418], ["N", 0.3091, 0.0989, 0.5233], ["Si", 0.9913, 0.8735, 0.9281], ["N", 0.8105, 0.3616, 0.8949], ["Si", 0.3074, 0.259, 0.8729], ["N", 0.8998, 0.8147, 0.9676], ["N", 0.278, 0.9578, 0.5878], ["Si", 0.7931, 0.9501, 0.8539], ["Si", 0.4167, 0.0812, 0.9244], ["N", 0.7633, 0.253, 0.6782], ["N", 0.1198, 0.0638, 0.6365], ["N", 0.0877, 0.9459, 0.8407], ["N", 0.5397, 0.1553, 0.9477], ["N", 0.9035, 0.3805, 0.9794], ["N", 0.1005, 0.1377, 0.5549], ["Si", 0.2638, 0.1015, 0.6507], ["Si", 0.1556, 0.7351, 0.6727], ["N", 0.4856, 0.2343, 0.4888], ["N", 0.2599, 0.7348, 0.6338], ["N", 0.1329, 0.3211, 0.7545], ["Si", 0.5331, 0.7148, 0.5736], ["Si", 0.3795, 0.7592, 0.8218], ["N", 0.3232, 0.3837, 0.551], ["N", 0.2447, 0.1624, 0.6995], ["Si", 0.0298, 0.7726, 0.556], ["Si", 0.871, 0.449, 0.9326], ["Si", 0.7838, 0.2533, 0.6281], ["Si", 0.8142, 0.4393, 0.4832], ["Si", 0.6172, 0.8937, 0.5033], ["Si", 0.2822, 0.3387, 0.6068], ["N", 0.8108, 0.457, 0.535], ["N", 0.5042, 0.0717, 0.5566], ["N", 0.6966, 0.8352, 0.8392], ["Si", 0.9556, 0.5247, 0.5349], ["N", 0.6265, 0.7289, 0.9781], ["Si", 0.3628, 0.7774, 0.724], ["Si", 0.6419, 0.2518, 0.4897], ["Si", 0.0066, 0.4081, 0.7776], ["N", 0.7453, 0.5233, 0.9542], ["N", 0.7139, 0.7198, 0.9092], ["N", 0.132, 0.1227, 0.4586], ["N", 0.7022, 0.1194, 0.6112], ["N", 0.6008, 0.4844, 0.6768], ["Si", 0.0671, 0.6805, 0.7855], ["N", 0.8799, 0.3557, 0.4438], ["N", 0.0993, 0.7678, 0.9128], ["N", 0.7735, 0.8544, 0.6271], ["Si", 0.4717, 0.6582, 0.4974], ["Si", 0.1449, 0.8084, 0.8628], ["N", 0.4212, 0.6108, 0.8325], ["Si", 0.4191, 0.4917, 0.5732], ["N", 0.8672, 0.9951, 0.8092], ["N", 0.4053, 0.3724, 0.9755], ["Si", 0.1885, 0.4928, 0.7324], ["N", 0.0022, 0.2111, 0.6949], ["N", 0.371, 0.1151, 0.8744], ["N", 0.8903, 0.0168, 0.6584], ["Si", 0.8137, 0.2257, 0.8667], ["Si", 0.5406, 0.4054, 0.7196], ["N", 0.8983, 0.9157, 0.8886], ["Si", 0.4837, 0.9997, 0.6913], ["N", 0.7224, 0.8702, 0.4661], ["Si", 0.5296, 0.174, 0.7655], ["Si", 0.4074, 0.9585, 0.8619], ["Si", 0.3785, 0.4589, 0.9342], ["N", 0.1748, 0.2452, 0.9036], ["Si", 0.1139, 0.1741, 0.726], ["Si", 0.6301, 0.6177, 0.9389], ["N", 0.2199, 0.8229, 0.7117], ["Si", 0.2707, 0.3238, 0.7853], ["N", 0.3435, 0.7153, 0.7724], ["N", 0.4682, 0.887, 0.8195], ["N", 0.0965, 0.1854, 0.9847], ["N", 0.5038, 0.9619, 0.9056], ["Si", 0.1095, 0.6189, 0.9343], ["Si", 0.3158, 0.5948, 0.6546], ["Si", 0.1246, 0.0034, 0.5865], ["N", 0.7096, 0.9983, 0.5278], ["N", 0.6352, 0.6374, 0.6083], ["N", 0.8764, 0.3728, 0.7532], ["N", 0.2935, 0.4738, 0.7727], ["N", 0.709, 0.964, 0.955], ["Si", 0.485, 0.523, 0.8701], ["N", 0.6535, 0.7272, 0.6893], ["N", 0.3391, 0.1908, 0.6138], ["Si", 0.7001, 0.3843, 0.5611], ["N", 0.1887, 0.5767, 0.688], ["Si", 0.4108, 0.5734, 0.7791], ["Si", 0.6063, 0.9099, 0.7997], ["N", 0.401, 0.366, 0.7045], ["N", 0.2346, 0.3072, 0.4874], ["N", 0.5361, 0.5466, 0.7493]]}, "structure_after_r2scan": {"lattice_angstrom": [[11.106, 0.0, 0.0], [0.0, 11.106, 0.0], [0.0, 0.0, 32.627]], "sites_fractional": [["Si", 0.0228, 0.0158, 0.4356], ["Ge", 0.2111, 0.2375, 0.4283], ["Si", 0.9632, 0.4784, 0.4305], ["Ge", 0.3163, 0.7918, 0.425], ["Si", 0.4613, 0.9554, 0.4233], ["Ge", 0.7776, 0.2387, 0.4141], ["Si", 0.5585, 0.4767, 0.4454], ["Ge", 0.6984, 0.7349, 0.4283], ["Si", 0.1105, 0.3824, 0.3857], ["Ge", 0.3726, 0.1273, 0.3881], ["Si", 0.128, 0.8712, 0.3902], ["Ge", 0.3769, 0.6292, 0.3801], ["Si", 0.6194, 0.3705, 0.3823], ["Ge", 0.9053, 0.1063, 0.378], ["Si", 0.6087, 0.8733, 0.3788], ["Ge", 0.8668, 0.6281, 0.387], ["Si", 0.0061, 0.2533, 0.3388], ["Ge", 0.2438, 0.9996, 0.3431], ["Si", 0.0021, 0.7507, 0.3446], ["Ge", 0.245, 0.4962, 0.3421], ["Si", 0.4974, 0.2466, 0.3417], ["Ge", 0.7484, 0.997, 0.3408], ["Si", 0.5011, 0.7451, 0.3368], ["Ge", 0.7447, 0.5008, 0.3412], ["Si", 0.1223, 0.125, 0.2978], ["Ge", 0.3778, 0.375, 0.2978], ["Si", 0.1223, 0.625, 0.2978], ["Ge", 0.3778, 0.875, 0.2978], ["Si", 0.6223, 0.125, 0.2978], ["Ge", 0.8778, 0.375, 0.2978], ["Si", 0.6223, 0.625, 0.2978], ["Ge", 0.8778, 0.875, 0.2978], ["Si", 0.0027, 0.0, 0.2553], ["Ge", 0.2472, 0.25, 0.2553], ["Si", 0.0027, 0.5, 0.2553], ["Ge", 0.2472, 0.75, 0.2553], ["Si", 0.5027, 0.0, 0.2553], ["Ge", 0.7472, 0.25, 0.2553], ["Si", 0.5027, 0.5, 0.2553], ["Ge", 0.7472, 0.75, 0.2553], ["Si", 0.1223, 0.375, 0.2127], ["Ge", 0.3778, 0.125, 0.2127], ["Si", 0.1223, 0.875, 0.2127], ["Ge", 0.3778, 0.625, 0.2127], ["Si", 0.6223, 0.375, 0.2127], ["Ge", 0.8778, 0.125, 0.2127], ["Si", 0.6223, 0.875, 0.2127], ["Ge", 0.8778, 0.625, 0.2127], ["Si", 0.0027, 0.25, 0.1702], ["Ge", 0.2472, 0.0, 0.1702], ["Si", 0.0027, 0.75, 0.1702], ["Ge", 0.2472, 0.5, 0.1702], ["Si", 0.5027, 0.25, 0.1702], ["Ge", 0.7472, 0.0, 0.1702], ["Si", 0.5027, 0.75, 0.1702], ["Ge", 0.7472, 0.5, 0.1702], ["Si", 0.1223, 0.125, 0.1276], ["Ge", 0.3778, 0.375, 0.1276], ["Si", 0.1223, 0.625, 0.1276], ["Ge", 0.3778, 0.875, 0.1276], ["Si", 0.6223, 0.125, 0.1276], ["Ge", 0.8778, 0.375, 0.1276], ["Si", 0.6223, 0.625, 0.1276], ["Ge", 0.8778, 0.875, 0.1276], ["Si", 0.0066, 0.9993, 0.0829], ["Ge", 0.2498, 0.2486, 0.0831], ["Si", 0.0023, 0.5034, 0.0872], ["Ge", 0.2463, 0.7506, 0.0833], ["Si", 0.4976, 0.0128, 0.0874], ["Ge", 0.7427, 0.2477, 0.0851], ["Si", 0.504, 0.4956, 0.0811], ["Ge", 0.7448, 0.7498, 0.0876], ["Si", 0.1245, 0.3847, 0.0449], ["Ge", 0.3849, 0.1276, 0.0386], ["Si", 0.1254, 0.8767, 0.0374], ["Ge", 0.3816, 0.6306, 0.0387], ["Si", 0.6174, 0.3548, 0.0375], ["Ge", 0.8853, 0.1374, 0.0418], ["Si", 0.6182, 0.8831, 0.05], ["Ge", 0.8688, 0.6213, 0.0466], ["Si", 0.0015, 0.2758, 0.0009], ["Ge", 0.3099, 0.955, 0.9993], ["Si", 0.9904, 0.7375, 0.0039], ["Ge", 0.2183, 0.5312, 0.9989], ["Si", 0.4925, 0.2486, 0.9852], ["Ge", 0.7469, 0.999, 0.0061], ["Si", 0.5001, 0.7815, 0.0034], ["Ge", 0.7763, 0.4634, 0.0044], ["N", 0.2926, 0.0497, 0.9506], ["N", 0.0138, 0.8754, 0.5892], ["N", 0.3396, 0.726, 0.4766], ["N", 0.0186, 0.8046, 0.6741], ["N", 0.7032, 0.8815, 0.755], ["Si", 0.4483, 0.0835, 0.5037], ["N", 0.7542, 0.3015, 0.8239], ["Si", 0.9845, 0.1233, 0.6469], ["N", 0.6155, 0.059, 0.7917], ["N", 0.8107, 0.1521, 0.7504], ["Si", 0.3568, 0.0736, 0.5713], ["N", 0.555, 0.4221, 0.5764], ["N", 0.0636, 0.0054, 0.922], ["N", 0.6822, 0.233, 0.5366], ["N", 0.4985, 0.9687, 0.4742], ["N", 0.4098, 0.652, 0.6868], ["N", 0.7185, 0.1437, 0.4572], ["N", 0.0719, 0.0163, 0.7467], ["N", 0.499, 0.8064, 0.6088], ["Si", 0.3835, 0.3411, 0.4969], ["Si", 0.0108, 0.944, 0.7915], ["Si", 0.3701, 0.2167, 0.7154], ["N", 0.9938, 0.524, 0.9082], ["Si", 0.6452, 0.7562, 0.6339], ["N", 0.3765, 0.2162, 0.7706], ["N", 0.4754, 0.8659, 0.7222], ["Si", 0.9255, 0.8666, 0.6347], ["Si", 0.7404, 0.8019, 0.9488], ["N", 0.0819, 0.665, 0.835], ["Si", 0.7589, 0.0254, 0.7693], ["N", 0.0559, 0.5393, 0.7581], ["Si", 0.0818, 0.8739, 0.7203], ["Si", 0.1734, 0.1424, 0.5055], ["Si", 0.7386, 0.9925, 0.6404], ["N", 0.6622, 0.3915, 0.4719], ["Si", 0.8653, 0.2412, 0.7109], ["Si", 0.6285, 0.8471, 0.7117], ["N", 0.6278, 0.9584, 0.6748], ["N", 0.7302, 0.0811, 0.8766], ["N", 0.634, 0.5316, 0.8533], ["Si", 0.7526, 0.2848, 0.7723], ["Si", 0.6319, 0.4766, 0.6216], ["N", 0.9648, 0.6303, 0.5637], ["Si", 0.7564, 0.4378, 0.8502], ["Si", 0.9885, 0.5429, 0.8553], ["N", 0.58, 0.6305, 0.4506], ["Si", 0.0429, 0.2628, 0.5784], ["N", 0.3644, 0.9723, 0.655], ["N", 0.1297, 0.798, 0.5202], ["Si", 0.6526, 0.0952, 0.5591], ["N", 0.0405, 0.3771, 0.54], ["N", 0.3944, 0.3816, 0.8816], ["Si", 0.7822, 0.0052, 0.4769], ["N", 0.8423, 0.5733, 0.8409], ["N", 0.6088, 0.297, 0.7536], ["N", 0.0844, 0.6319, 0.9836], ["N", 0.2956, 0.821, 0.8569], ["N", 0.9274, 0.9877, 0.4717], ["N", 0.1379, 0.3252, 0.6122], ["N", 0.9284, 0.5362, 0.4782], ["Si", 0.3508, 0.8532, 0.6193], ["N", 0.9659, 0.1682, 0.8596], ["Si", 0.7219, 0.6734, 0.8562], ["Si", 0.1767, 0.4142, 0.5191], ["Si", 0.0071, 0.0215, 0.8738], ["N", 0.0165, 0.4037, 0.8307], ["N", 0.4337, 0.4737, 0.4761], ["N", 0.4846, 0.1152, 0.7152], ["N", 0.2404, 0.5257, 0.9409], ["Si", 0.5528, 0.6025, 0.6979], ["Si", 0.084, 0.2745, 0.857], ["N", 0.5645, 0.7564, 0.5221], ["N", 0.9268, 0.2096, 0.6078], ["N", 0.4196, 0.616, 0.5471], ["Si", 0.6318, 0.0406, 0.9171], ["N", 0.4905, 0.5583, 0.9189], ["N", 0.0262, 0.8046, 0.7654], ["N", 0.175, 0.5479, 0.5002], ["Si", 0.2138, 0.688, 0.5034], ["N", 0.2165, 0.2743, 0.8292], ["N", 0.3461, 0.4719, 0.6178], ["N", 0.7467, 0.3799, 0.6082], ["Si", 0.1552, 0.122, 0.9397], ["N", 0.3064, 0.0888, 0.5203], ["Si", 0.9896, 0.8654, 0.9261], ["N", 0.8115, 0.3524, 0.8924], ["Si", 0.3068, 0.2485, 0.8705], ["N", 0.8988, 0.8057, 0.9653], ["N", 0.2739, 0.9452, 0.5839], ["Si", 0.7918, 0.9408, 0.8521], ["Si", 0.4169, 0.0712, 0.922], ["N", 0.7635, 0.2414, 0.6755], ["N", 0.118, 0.0553, 0.6333], ["N", 0.0869, 0.9356, 0.8378], ["N", 0.5394, 0.1462, 0.945], ["N", 0.9031, 0.3736, 0.9775], ["N", 0.0956, 0.1261, 0.5514], ["Si", 0.2612, 0.0913, 0.6487], ["Si", 0.153, 0.7251, 0.6698], ["N", 0.4819, 0.226, 0.4848], ["N", 0.2563, 0.7234, 0.6302], ["N", 0.1277, 0.3074, 0.7529], ["Si", 0.5306, 0.7037, 0.5702], ["Si", 0.3777, 0.7471, 0.8191], ["N", 0.3207, 0.3751, 0.5472], ["N", 0.2419, 0.1531, 0.6968], ["Si", 0.0295, 0.7583, 0.5551], ["Si", 0.8696, 0.44, 0.931], ["Si", 0.7824, 0.242, 0.6258], ["Si", 0.8098, 0.4304, 0.4808], ["Si", 0.6124, 0.8849, 0.501], ["Si", 0.2821, 0.3284, 0.6044], ["N", 0.8052, 0.4445, 0.532], ["N", 0.5012, 0.0631, 0.5536], ["N", 0.6972, 0.8243, 0.8362], ["Si", 0.9483, 0.5117, 0.5334], ["N", 0.621, 0.7224, 0.9751], ["Si", 0.36, 0.7658, 0.7213], ["Si", 0.6377, 0.2441, 0.4867], ["Si", 0.0036, 0.3964, 0.7758], ["N", 0.7426, 0.5133, 0.9515], ["N", 0.7127, 0.7105, 0.9069], ["N", 0.1304, 0.1121, 0.455], ["N", 0.7019, 0.1084, 0.608], ["N", 0.6002, 0.4745, 0.6734], ["Si", 0.0581, 0.6697, 0.784], ["N", 0.8761, 0.3514, 0.44], ["N", 0.0963, 0.7584, 0.9103], ["N", 0.7706, 0.8429, 0.6235], ["Si", 0.4674, 0.6477, 0.4942], ["Si", 0.1427, 0.7982, 0.8608], ["N", 0.4191, 0.598, 0.8291], ["Si", 0.4168, 0.4816, 0.5706], ["N", 0.8653, 0.9835, 0.8065], ["N", 0.4035, 0.36, 0.9712], ["Si", 0.1818, 0.4897, 0.7303], ["N", 0.0014, 0.2008, 0.692], ["N", 0.3718, 0.1047, 0.8713], ["N", 0.8881, 0.0052, 0.6548], ["Si", 0.8131, 0.2158, 0.8647], ["Si", 0.5407, 0.3929, 0.7164], ["N", 0.899, 0.9064, 0.8856], ["Si", 0.4804, 0.9884, 0.6887], ["N", 0.7141, 0.8649, 0.4618], ["Si", 0.5273, 0.1632, 0.7634], ["Si", 0.4068, 0.9465, 0.8597], ["Si", 0.3769, 0.4502, 0.9316], ["N", 0.1738, 0.2321, 0.9003], ["Si", 0.1113, 0.163, 0.7242], ["Si", 0.6277, 0.6093, 0.937], ["N", 0.2178, 0.813, 0.7083], ["Si", 0.2658, 0.3144, 0.7828], ["N", 0.3429, 0.7035, 0.7692], ["N", 0.4659, 0.8758, 0.8163], ["N", 0.0955, 0.1801, 0.9813], ["N", 0.5049, 0.9526, 0.9025], ["Si", 0.1077, 0.6102, 0.9324], ["Si", 0.313, 0.5843, 0.6522], ["Si", 0.1211, 0.9921, 0.5843], ["N", 0.7062, 0.9904, 0.524], ["N", 0.6308, 0.6271, 0.6049], ["N", 0.8746, 0.3609, 0.7501], ["N", 0.2913, 0.4621, 0.7673], ["N", 0.7115, 0.9556, 0.9525], ["Si", 0.484, 0.5123, 0.8676], ["N", 0.6505, 0.7166, 0.686], ["N", 0.3339, 0.1803, 0.6104], ["Si", 0.6954, 0.3717, 0.5591], ["N", 0.1847, 0.5669, 0.6847], ["Si", 0.4077, 0.5616, 0.7762], ["Si", 0.6054, 0.8994, 0.7981], ["N", 0.4052, 0.3507, 0.6983], ["N", 0.2315, 0.296, 0.4842], ["N", 0.5318, 0.5336, 0.7455]]}, "definitions": "The barrier for holes is the channel's valence edge less the insulator's, and that for electrons is the insulator's conduction edge less the channel's. By our own rule, the glass's valence edge passes over one filled level for every 20 anions, which in oxides usually puts it 0.2 to 0.7 eV under the highest, and with nitrogen can put it further. Its conduction edge passes over up to as many empty levels that are spread over fewer than ten atoms.", "notes_on_the_results": {"why_null": "Most of this design's stacks have no gap, so charge can cross their interfaces and pin the line-up. The mean barriers are left null, as are those of each stack with no gap."}, "run_times": ["r²SCAN and HSE06 on the channel's crystal in our DFT code (8 atoms): 40 s on 16 vCPUs (AMD EPYC).", "melt, quench and vibrations of the glass with PET-MAD, 6 runs (133 atoms): 1,193 to 2,616 s each on 4 vCPUs (AMD EPYC, Intel Xeon).", "r²SCAN relaxation of the glass in our DFT code, 4 runs (133 atoms): 79 to 290 s each on 16 vCPUs (AMD EPYC, Intel Xeon).", "levels of the glass in our DFT code, once with HSE06 and twice with dielectric-dependent PBE0, 4 runs (133 atoms): 159 to 554 s each on 16 vCPUs (AMD EPYC).", "r²SCAN relaxation of the glass in our DFT code, with no result, 2 runs: 426 to 489 s each on 16 vCPUs (AMD EPYC, Intel Xeon).", "melt and quench of the insulator on the channel with PET-MAD, 10 runs (262 atoms): 524 to 1,491 s each on 16 vCPUs (AMD EPYC, Intel Xeon).", "r²SCAN relaxation of the stack in our DFT code, 10 runs (262 atoms): 174 to 521 s each on 16 vCPUs (Intel Xeon)."]}